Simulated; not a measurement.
{"formula": "V3ICl7", "space_group": "P3m1", "property": "plasma frequency and Fermi velocity", "method": {"name": "r²SCAN+U+rVV10 (U = 1 eV on V)", "program": "The DFT code and BoltzTraP2 26.3.1", "known_error": "In our tests on 28 metals, its plasma frequencies missed the measured ones by 13% in the median and were mostly too high, most of all in the magnets Fe and FeSn, at 1.7 and 2.6 times the measured."}, "notes": ["BoltzTraP2 interpolated the bands from 791 irreducible k-points. The sums over the Fermi surface are at 300 K, without spin–orbit coupling, averaged over magnetic domains. The plasma frequency is Drude's, unscreened. All electrons are taken to have one mean free path λ, which isn't calculated. Correlations that make electrons heavier are left out.", "These figures depend on the U, and this method can leave a real Mott insulator metallic.", "These are the figures of the magnetic order that is given, and can change much with that order.", "The remaining notes are on the crystal's structure and ground state.", "r²SCAN+U+rVV10 can choose the wrong magnetic order, or give one to a crystal that really has none."], "caution": "Some of these results are doubtful; see the notes after them.", "structure": {"cell": {"a": 7.215, "c": 6.101}, "sites": [["V", "3d", 0.1704, 0.8296, 0], ["I", "1a", 0, 0, 0.2948], ["Cl", "1b", "1/3", "2/3", 0.7595], ["Cl", "3d", 0.4894, 0.5106, 0.2145], ["Cl", "3d", 0.8418, 0.1582, 0.7957]], "relaxed_in": "r²SCAN+U+rVV10 (U = 1 eV on V)", "starting_structure": "a guess, made by putting other elements into another crystal's structure, and relaxing or resizing it with learned potentials"}, "values": {"plasma_frequency_eV": 0.47, "resistivity_times_mean_free_path_1e-16_ohm_m2": 216, "lowest_plasma_frequency_eV": 0.02, "highest_plasma_frequency_eV": 0.57, "resistivity_times_mean_free_path_along_best_axis_1e-16_ohm_m2": 144, "resistivity_times_mean_free_path_along_worst_axis_1e-16_ohm_m2": null}, "ground_state": {"method": "r²SCAN+U+rVV10", "program": "dft", "energy_above_hull_meV_per_atom": 37, "magnetic_order": "antiferromagnetic", "kind_of_order_is_decided_in_this_method": false}, "notes_on_the_results": {"notes": ["The plasma frequency is 0.57 eV in the ab plane and 0.02 along c, with a root mean square of 0.47. On their own k-mesh, these sums have 0.26 states per eV and atom at the Fermi level.", "The resistivity times λ is 144 × 10⁻¹⁶ Ω m² in the ab plane and 65000 along c, with a harmonic mean of 216. A product of over 999 isn't given as a value, since it is only rough, and the k-mesh's noise can make it far too low.", "A plasma frequency under 0.2 eV may be mostly the k-mesh's noise.", "The remaining notes are on the crystal's structure and ground state.", "The magnetic order is undecided, since the lowest states are too close to rank with confidence.", "In its magnetic order, a distortion strains the crystal by up to 0.6% and shifts atoms by up to 0.07 Å, which is averaged out in the structure that is given.", "The ground state's Fermi level lies about 0.2 eV above a gap of about 0.7 eV, with 2 electrons between them for every 22 atoms.", "The crystal comes out as a metal with its U, which suits insulators: a U favours moments, and an order of charges or orbitals that would open a gap can be missed."]}, "run_times": {"this_property": ["r²SCAN+U+rVV10 single point with band energies, 8 runs (22 atoms, 192 k-points, spin-polarised): from 42 s (bands at 46 k-points) to 4.2 min (bands at 280 k-points) on 16 vCPUs, summing to 21 min.", "BoltzTraP2, band interpolation and Boltzmann transport, 4 runs (22 atoms, 6 bands): from 3 s (116 irreducible k-points) to 6 s (791 irreducible k-points) on 4 vCPUs, summing to 16 s.", "Together these used 5.7 vCPU-hours."]}}